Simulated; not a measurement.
{"formula": "Y6Pd2C", "space_group": "P2_1/c", "property": "orbital make-up of the electronic states", "method": {"name": "r²SCAN, with Löwdin's projections of the states", "program": "our DFT code", "known_error": "In our tests on 61 crystals, our DFT code and VASP agreed within 0.05 eV on a centre and 1 point on a share nine times in ten, but another choice of orbitals often changes a share by 10 to 60% of itself, and typically moves a centre by 0.1 eV, or by 0.3 for an early metal's d and 0.7 for a metal's p."}, "notes": ["Our DFT code projects the states on free atoms' orbitals, made orthogonal by Löwdin's method, and our own script averages over energy, so counts and shares are approximate.", "A shell's centre is the mean energy of the middle 80% of its filled states, over all its element's atoms, and its marks are the means around their 10% and 90% points. Its count includes its share of the bonds, so a formally empty shell has one too.", "Energies are from the Fermi level, and states are counted down to −12 eV, or −17 for Y 4d and C 2p. A shell may have gaps between its marks, so its centre is a mean and needn't be a level. Weight in a distant band can pull a mark far out, and the centre too.", "Densities of states are of both spins, and are converged to about 5%, except beside narrow peaks and in dips. Those at the Fermi level are averaged over about 0.1 eV, so beside a steep edge they take in its tail.", "The rest of the states lies in shells that aren't named, such as most elements' outer s, or in no orbital, as between the atoms. Most metals' empty p shells aren't projected on, so their neighbours' counts and shares take in part of that weight.", "The d shell of Y is wide enough to take in part of the neighbours' states, so its weight in the filled states and at the Fermi level can be too high."], "values": {"filled_shells": {"Y 4d": {"electrons_per_atom": 1.9, "centre_eV": -1.7, "lower_mark_eV": -4.2, "upper_mark_eV": -0.2}, "Pd 4d": {"electrons_per_atom": 9.2, "centre_eV": -3.49, "lower_mark_eV": -3.8, "upper_mark_eV": -3.1}, "C 2p": {"electrons_per_atom": 3.4, "centre_eV": -2.24, "lower_mark_eV": -3.4, "upper_mark_eV": -0.9}}, "states_at_the_fermi_level_per_eV_per_atom": 0.97, "mean_states_per_eV_per_atom_in_ranges_from_the_fermi_level": {"−1.5 to 0 eV": 0.68, "−0.3 to 0 eV": 0.82, "0 to 0.3 eV": 1.06, "0 to 1.5 eV": 0.93}, "shares_at_the_fermi_level_percent": {"Y 4d": 79, "Pd 4d": 4, "C 2p": 2, "the rest": 16}, "states_at_the_fermi_level_per_eV_per_atom_of_its_element": {"Y 4d": 1.16, "Pd 4d": 0.15, "C 2p": 0.16}}, "structure": {"cell": {"a": 6.618, "b": 7.043, "c": 11.599, "beta": 123.8}, "sites": [["Y", "4e", 0.1298, 0.0339, 0.2413], ["Y", "4e", 0.2376, 0.7021, 0.0576], ["Y", "4e", 0.3592, 0.1831, 0.0556], ["Pd", "4e", 0.2859, 0.0812, 0.7527], ["C", "2a", 0, 0, 0]], "relaxed_in": "r²SCAN", "starting_structure": "a calculated one from the Alexandria database"}, "ground_state": {"method": "r²SCAN", "program": "our DFT code", "energy_above_hull_meV_per_atom": 7, "magnetic_order": "none"}, "notes_on_the_results": {"notes": ["Within 1.5 eV of the Fermi level the density of states, per eV and atom and averaged over about 0.1 eV, is highest (1.41) at +1.45 eV. Within 1.5 eV of the Fermi level it is lowest (0.25) at the lower end of that range."]}, "run_times": {"this_property": ["Our DFT code, r²SCAN single point with density of states (18 atoms, 120 k-points, 700-point k-mesh for the density of states): 88 s on 16 vCPUs (AMD EPYC)."]}}